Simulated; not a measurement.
{"material": "amorphous SiO₂/largely crystalline HfO₂ with an oxide layer of 75% Ge and 25% Ta", "family": "dipole layers between amorphous silica and largely crystalline hafnia", "design": {"dopant": "Ta", "codopant": "Ge", "share": 75}, "added_cations_1e14_per_cm2": {"Ge": 5.44, "Ta": 1.81}, "method": "Learned potentials made this structure. NEP89 quenched the two films, and PET-MAD relaxed them, and then, with every mass set to 25 u, melted the middle of the stack at 5000 K, held it at 3200 K for 4.5 ps, cooled it to 1400 K in 9 ps and then to 100 K, and relaxed it. r²SCAN at 500 eV (PAW, Γ point, dipole correction) then relaxed it for up to 12 steps, towards 0.12 eV/Å. Atoms tagged 0 stayed where the potentials put them, and those tagged 2 moved as one body. The undoped stacks' and crystalline oxides' values were calculated beforehand in the DFT code, with the same PAW files. A threshold shift is the vacuum step of a blank, which is the same stack with a layer of HfO₂, less this stack's.", "check_against_measurements": "This method missed its check: for six elements, differences between mean shifts were 0.32 V off, where 0.25 was allowed and predicting no change gives 0.44. That supports a large change's direction, and not its size. The other quantities are unchecked. No measured shift was compared for Ge.", "limits": "There is no silicon channel, gate metal or fixed charge, and the layer was put at the interface by hand. The potentials have no explicit long-range electrostatics. PET-MAD's energies favour large dipoles more than r²SCAN's do, so it probably exaggerates differences between layers. The slab's free faces can set its gap. The melt's height is fixed by an assumed volume for each oxide, which the added thickness mostly repeats.", "note": "This is one small glass. Its step scatters from glass to glass by 0.6 to 1.2 V, depending on the layer, so only the mean of many is a prediction. A state's shares are as the DFT code divides it among the atoms, and another division would give other shares.", "zero_of_the_shifts": "The blank only adds HfO₂ to HfO₂, which should shift nothing, yet its vacuum step lies 0.26 ± 0.05 V from that of the stack with no layer, for an unknown cause. So the zero of these shifts is unsure by about that much, and those from the blank were mostly more negative than the measured ones. This layer's mean shift is negative from the blank and positive from the stack with no layer, so the calculation doesn't show which way it moves a threshold.", "threshold_shift_of_all_cells_V": {"mean": -0.209, "standard_error": 0.072, "cells": 126, "mean_from_the_stack_with_no_layer": 0.06}, "r2SCAN": {"vacuum_step_hafnia_less_silica_eV": -0.469, "slab_gap_eV": 3.71, "highest_filled_state_shares": {"Si": 0.0, "O": 0.95, "Hf": 0.04, "Ge": 0.01, "Ta": 0.0}, "lowest_empty_state_shares": {"Si": 0.05, "O": 0.62, "Hf": 0.11, "Ge": 0.19, "Ta": 0.03}, "threshold_shift_V": -1.384, "largest_force_left_eV_per_angstrom": 0.07, "dopants": {"Ge": {"effective_coordination_number": 3.96, "oxygen_bond_angstrom": 1.752, "share_of_its_oxygens_on_Si": 0.41, "share_of_its_oxygens_on_Hf": 0.55}, "Ta": {"effective_coordination_number": 4.21, "oxygen_bond_angstrom": 1.875, "share_of_its_oxygens_on_Si": 0.33, "share_of_its_oxygens_on_Hf": 0.67}}, "Si_O_Si_bridges": 41, "oxygens_on_one_Si": 14, "O_O_bonds": 0}, "structure_from_the_learned_potentials": {"cell_angstrom": [10.5, 10.5, 29.0], "elements": "Si Si Si O O O O O Si O O O O O O O O O Si O Si O O O Si O O O O O Si O Si O O Si Si O Si Si Si O O O Si O O O Si O O Si O Si Si O O O O O O O O Si O O O Si Si O Si Si Hf O O Hf Hf O Hf O O O O O O Hf O Hf O Hf Hf O O Hf Hf O O O O Hf O O Hf O O O O Hf Hf Hf O Hf O O O O O Hf O O O O O Hf O Hf Hf O Hf O O O Hf O Hf O O O O O Hf O O O O O O Ge O Ge O O Ge O Ge Ge O O O O Ta Ta O O O O O Ge O", "tags": "1010001100100101101101001010101101011000111101100110110100011001010110001221222122211212222212121222111211211122111121211121212211112222212111211111111111111111111111111", "positions_angstrom": [[5.805, 7.845, 11.219], [5.356, 6.507, 5.722], [5.512, 1.678, 9.062], [4.18, 5.397, 5.56], [1.628, 4.806, 5.489], [1.114, 8.47, 7.656], [2.353, 2.204, 9.411], [2.21, 0.843, 14.122], [8.049, 5.33, 5.933], [6.78, 2.412, 8.386], [9.598, 1.728, 13.17], [6.089, 2.103, 5.869], [2.906, 4.525, 7.785], [2.362, 0.016, 11.598], [0.042, 10.028, 5.857], [8.478, 2.931, 11.036], [4.421, 7.484, 12.016], [6.75, 5.894, 5.128], [2.782, 5.631, 9.024], [6.425, 9.264, 11.717], [1.043, 8.726, 6.063], [5.535, 7.872, 9.644], [2.514, 9.02, 5.504], [9.442, 9.755, 8.19], [0.766, 1.939, 9.246], [4.476, 9.098, 7.408], [0.363, 7.156, 12.13], [7.927, 3.803, 6.442], [0.146, 0.042, 15.278], [8.487, 1.21, 6.638], [9.488, 4.007, 10.416], [0.215, 1.002, 10.475], [0.017, 8.71, 8.813], [4.979, 2.668, 10.214], [3.513, 2.834, 5.848], [0.832, 10.203, 11.223], [8.24, 2.375, 12.529], [0.571, 7.324, 5.403], [4.574, 1.642, 6.221], [4.758, 7.742, 8.242], [3.131, 0.095, 13.006], [7.087, 1.26, 12.362], [5.862, 0.423, 10.028], [4.642, 0.506, 12.591], [0.358, 5.767, 5.842], [0.034, 3.344, 9.401], [0.863, 9.064, 10.107], [5.62, 6.753, 7.304], [9.351, 6.058, 8.368], [1.466, 5.937, 9.992], [8.741, 5.068, 9.48], [4.083, 9.208, 5.827], [3.682, 4.881, 10.151], [1.011, 5.797, 11.577], [9.804, 0.37, 7.061], [9.643, 7.415, 9.166], [4.896, 7.964, 5.102], [0.142, 5.61, 7.463], [4.504, 1.344, 7.826], [7.921, 3.645, 13.468], [2.158, 5.328, 12.642], [0.369, 1.413, 7.765], [4.37, 0.25, 5.403], [2.602, 3.896, 13.325], [9.456, 5.36, 5.107], [0.049, 9.663, 12.537], [3.315, 7.041, 8.408], [10.364, 8.202, 13.257], [5.98, 0.316, 11.659], [8.207, 6.273, 7.254], [3.06, 4.377, 6.161], [7.349, 2.369, 6.85], [5.046, 4.937, 15.475], [9.884, 5.228, 23.842], [6.387, 8.035, 23.897], [8.001, 0.085, 19.8], [1.137, 9.186, 23.466], [9.886, 10.478, 23.843], [8.134, 3.936, 23.47], [6.949, 5.982, 14.517], [1.136, 7.716, 22.075], [1.134, 5.192, 21.883], [2.884, 5.228, 23.837], [10.324, 4.687, 11.625], [8.395, 3.712, 17.906], [2.886, 1.352, 22.367], [9.677, 5.339, 15.256], [8.137, 9.185, 23.47], [6.382, 2.786, 23.898], [6.384, 1.349, 22.372], [1.135, 3.936, 23.465], [8.133, 2.465, 22.084], [6.887, 4.022, 15.88], [2.886, 6.602, 22.367], [8.14, 4.948, 19.661], [4.644, 10.442, 21.884], [2.894, 1.004, 20.204], [2.886, 8.038, 23.893], [4.641, 5.192, 21.885], [4.636, 3.936, 23.468], [9.857, 2.516, 15.993], [1.018, 8.682, 19.293], [1.205, 0.403, 19.336], [8.136, 7.715, 22.081], [9.917, 7.666, 17.23], [1.402, 3.352, 14.257], [8.134, 5.189, 21.887], [2.79, 7.587, 18.547], [6.505, 7.649, 18.666], [6.477, 2.836, 17.543], [4.638, 7.716, 22.079], [9.883, 1.35, 22.37], [8.535, 8.741, 19.187], [9.887, 3.971, 19.97], [7.858, 6.29, 18.226], [6.301, 3.874, 19.372], [8.134, 10.44, 21.888], [0.536, 6.538, 16.225], [6.385, 5.226, 23.844], [9.874, 0.737, 20.212], [4.781, 4.001, 17.179], [0.642, 2.213, 18.428], [1.134, 10.441, 21.883], [1.914, 9.625, 15.73], [9.888, 8.038, 23.893], [4.728, 0.129, 19.833], [4.639, 9.186, 23.468], [1.133, 2.465, 22.076], [1.196, 4.747, 19.779], [6.282, 9.277, 19.87], [6.414, 1.265, 20.317], [9.925, 6.48, 20.109], [6.387, 6.6, 22.371], [4.636, 2.467, 22.078], [9.884, 6.601, 22.369], [6.386, 10.476, 23.846], [2.887, 10.479, 23.836], [3.916, 10.115, 15.816], [2.883, 2.788, 23.891], [6.434, 8.936, 17.054], [4.603, 5.003, 19.684], [2.982, 3.875, 19.708], [9.886, 2.788, 23.895], [1.28, 5.764, 17.982], [5.199, 1.128, 18.06], [4.659, 6.58, 18.292], [6.356, 6.333, 20.301], [9.988, 7.832, 18.98], [8.195, 1.241, 18.085], [3.368, 3.181, 10.45], [3.849, 9.174, 18.815], [3.987, 3.975, 14.165], [4.336, 7.833, 13.751], [2.812, 2.874, 12.067], [7.23, 7.412, 13.505], [8.158, 4.665, 14.86], [5.959, 8.452, 14.159], [2.197, 7.78, 16.618], [3.084, 9.066, 13.699], [4.071, 6.613, 14.926], [0.318, 1.738, 14.585], [5.53, 10.488, 16.564], [0.71, 7.968, 14.627], [6.446, 1.404, 15.855], [2.802, 6.401, 20.211], [6.938, 6.842, 11.849], [1.673, 10.452, 17.46], [9.556, 2.39, 17.78], [8.808, 8.032, 13.681]]}, "structure_after_r2SCAN": {"cell_angstrom": [10.5, 10.5, 29.0], "elements": "Si Si Si O O O O O Si O O O O O O O O O Si O Si O O O Si O O O O O Si O Si O O Si Si O Si Si Si O O O Si O O O Si O O Si O Si Si O O O O O O O O Si O O O Si Si O Si Si Hf O O Hf Hf O Hf O O O O O O Hf O Hf O Hf Hf O O Hf Hf O O O O Hf O O Hf O O O O Hf Hf Hf O Hf O O O O O Hf O O O O O Hf O Hf Hf O Hf O O O Hf O Hf O O O O O Hf O O O O O O Ge O Ge O O Ge O Ge Ge O O O O Ta Ta O O O O O Ge O", "tags": "1010001100100101101101001010101101011000111101100110110100011001010110001221222122211212222212121222111211211122111121211121212211112222212111211111111111111111111111111", "positions_angstrom": [[5.865, 7.878, 11.189], [5.356, 6.507, 5.722], [5.513, 1.684, 9.063], [4.18, 5.397, 5.56], [1.628, 4.806, 5.489], [1.114, 8.47, 7.656], [2.36, 2.254, 9.377], [2.245, 0.903, 14.037], [8.049, 5.33, 5.933], [6.78, 2.412, 8.386], [9.666, 1.786, 13.107], [6.089, 2.103, 5.869], [2.906, 4.525, 7.785], [2.434, 0.049, 11.524], [0.042, 10.028, 5.857], [8.484, 2.936, 10.997], [4.476, 7.546, 11.981], [6.75, 5.894, 5.128], [2.783, 5.634, 9.021], [6.503, 9.292, 11.68], [1.043, 8.726, 6.063], [5.569, 7.89, 9.618], [2.514, 9.02, 5.504], [9.442, 9.755, 8.19], [0.777, 1.972, 9.228], [4.476, 9.098, 7.408], [0.353, 7.185, 12.1], [7.927, 3.803, 6.442], [0.206, 0.148, 15.275], [8.487, 1.21, 6.638], [9.492, 4.021, 10.4], [0.254, 1.034, 10.459], [0.017, 8.71, 8.813], [4.973, 2.681, 10.2], [3.513, 2.834, 5.848], [0.894, 10.241, 11.188], [8.28, 2.408, 12.506], [0.571, 7.324, 5.403], [4.574, 1.642, 6.221], [4.758, 7.742, 8.242], [3.174, 0.134, 12.954], [7.138, 1.279, 12.369], [5.903, 0.447, 10.023], [4.695, 0.525, 12.563], [0.358, 5.767, 5.842], [0.032, 3.37, 9.37], [0.877, 9.086, 10.088], [5.62, 6.753, 7.304], [9.351, 6.058, 8.368], [1.464, 5.939, 9.978], [8.731, 5.079, 9.475], [4.083, 9.208, 5.827], [3.701, 4.907, 10.142], [1.007, 5.822, 11.565], [9.804, 0.37, 7.061], [9.649, 7.414, 9.165], [4.896, 7.964, 5.102], [0.142, 5.61, 7.463], [4.504, 1.344, 7.826], [7.972, 3.702, 13.414], [2.166, 5.378, 12.621], [0.369, 1.413, 7.765], [4.37, 0.25, 5.403], [2.646, 3.956, 13.302], [9.456, 5.36, 5.107], [0.131, 9.718, 12.515], [3.315, 7.041, 8.408], [10.399, 8.261, 13.218], [6.04, 0.338, 11.653], [8.207, 6.273, 7.254], [3.06, 4.377, 6.161], [7.349, 2.369, 6.85], [5.109, 4.996, 15.418], [9.893, 5.288, 23.78], [6.396, 8.095, 23.836], [8.01, 0.131, 19.746], [1.146, 9.246, 23.405], [9.895, 10.538, 23.782], [8.144, 3.996, 23.41], [7.016, 6.034, 14.476], [1.145, 7.776, 22.014], [1.143, 5.252, 21.822], [2.894, 5.289, 23.776], [10.33, 4.7, 11.608], [8.391, 3.722, 17.876], [2.895, 1.413, 22.306], [9.723, 5.414, 15.192], [8.147, 9.245, 23.409], [6.392, 2.846, 23.837], [6.394, 1.409, 22.311], [1.144, 3.996, 23.404], [8.142, 2.525, 22.023], [6.935, 4.062, 15.828], [2.896, 6.663, 22.306], [8.158, 4.989, 19.599], [4.653, 10.502, 21.824], [2.905, 1.061, 20.142], [2.896, 8.099, 23.832], [4.65, 5.253, 21.824], [4.645, 3.996, 23.407], [9.811, 2.608, 15.901], [1.017, 8.724, 19.234], [1.218, 0.429, 19.297], [8.145, 7.776, 22.02], [9.96, 7.738, 17.148], [1.479, 3.424, 14.282], [8.144, 5.249, 21.826], [2.823, 7.642, 18.475], [6.525, 7.706, 18.614], [6.474, 2.873, 17.485], [4.647, 7.777, 22.018], [9.892, 1.41, 22.309], [8.542, 8.784, 19.134], [9.93, 4.021, 19.872], [7.884, 6.34, 18.175], [6.292, 3.944, 19.294], [8.144, 10.5, 21.827], [0.593, 6.603, 16.165], [6.394, 5.286, 23.783], [9.88, 0.79, 20.152], [4.795, 4.008, 17.066], [0.633, 2.166, 18.293], [1.143, 10.502, 21.822], [1.971, 9.691, 15.692], [9.898, 8.098, 23.832], [4.74, 0.192, 19.768], [4.648, 9.246, 23.407], [1.142, 2.525, 22.015], [1.217, 4.847, 19.729], [6.295, 9.34, 19.812], [6.428, 1.328, 20.242], [9.95, 6.534, 20.041], [6.396, 6.66, 22.31], [4.645, 2.527, 22.017], [9.894, 6.661, 22.308], [6.395, 10.536, 23.785], [2.896, 10.539, 23.775], [3.972, 10.192, 15.714], [2.893, 2.849, 23.83], [6.457, 8.956, 16.985], [4.614, 5.074, 19.646], [2.989, 3.954, 19.633], [9.895, 2.848, 23.834], [1.314, 5.838, 17.916], [5.238, 1.134, 17.966], [4.676, 6.614, 18.215], [6.368, 6.392, 20.24], [9.992, 7.879, 18.899], [8.206, 1.234, 17.993], [3.37, 3.212, 10.436], [3.874, 9.211, 18.783], [4.065, 4.051, 14.072], [4.387, 7.899, 13.713], [2.795, 2.919, 12.043], [7.28, 7.474, 13.478], [8.217, 4.699, 14.823], [6.008, 8.52, 14.127], [2.255, 7.832, 16.54], [3.117, 9.106, 13.634], [4.125, 6.664, 14.872], [0.356, 1.823, 14.549], [5.599, 10.524, 16.46], [0.744, 8.04, 14.578], [6.51, 1.449, 15.769], [2.82, 6.474, 20.154], [6.989, 6.877, 11.829], [1.771, 10.45, 17.436], [9.542, 2.398, 17.695], [8.835, 8.156, 13.62]]}, "run_times": ["melt and quench of 2 cells with the learned potential PET-MAD, 64 runs (169 atoms): 2,138 to 6,758 s each on 4 vCPUs (AMD EPYC, Intel Xeon).", "r²SCAN relaxation, 127 runs (169 atoms): 109 to 902 s each on 16 vCPUs (AMD EPYC, Intel Xeon).", "HSE06 single point, 4 runs (169 atoms): 449 to 876 s each on 16 vCPUs (AMD EPYC, Intel Xeon)."]}